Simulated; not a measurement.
{"formula": "C3H9F6N3O2V2", "space_group": "P222_1", "property": "electronic permittivity and Born charges", "method": {"name": "HSE06 perturbation theory, with the ions held, on the structure from r²SCAN+U+rVV10 (U = 1 eV on V), in its magnetic order", "program": "dft", "known_error": "In our tests of HSE06 on 15 magnetic insulators, beside four in which it gave no value or didn't finish, the electronic permittivity was typically 6% from the measured one, and no crystal's mean error was much over 10%, except in two compounds of Eu, whose values were 20 and 51% too high, but no tested crystal was molecular or hydrogen-bonded or was made of layers or chains."}, "notes": ["The indices and the reflectance, at normal incidence, hold well below the gap and above the vibrations, and the polarisability is by Clausius and Mossotti's relation. A single permittivity is a mean over directions, and the single index and the reflectance follow from the mean electronic permittivity. The principal indices are listed lowest first, and the birefringence is their spread.", "Tensors have x along a and y in the plane of a and b, and a Born tensor is that of the atom at its site's listed position, with a row for each direction of the field. An element's sites are numbered in the structure's order.", "The structure's stability wasn't tested in HSE06.", "The remaining notes are on the crystal's structure and ground state.", "r²SCAN+U+rVV10 can choose the wrong magnetic order, or give one to a crystal that really has none.", "A U can give moments to a compound with one d electron that really has none, as it does the metal SrVO₃, and VO₂, whose ions really pair."], "structure": {"cell": {"a": 3.84, "b": 6.513, "c": 19.643}, "sites": [["V", "4e", 0.4289, 0.4347, 0.0821], ["C", "2c", 0, 0.1993, 0.25], ["C", "4e", 0.1011, 0.1239, 0.7216], ["O", "4e", 0.4337, 0.4825, 0.8417], ["N", "2a", 0.939, 0, 0], ["N", "4e", 0.1598, 0.0782, 0.2948], ["H", "2c", 0, 0.3645, 0.25], ["H", "4e", 0.096, 0.0424, 0.04], ["H", "4e", 0.2133, 0.2481, 0.6927], ["H", "4e", 0.2162, 0.1218, 0.5132], ["H", "4e", 0.3097, 0.1242, 0.3353], ["F", "4e", 0.0701, 0.4121, 0.4331], ["F", "4e", 0.4286, 0.144, 0.096], ["F", "4e", 0.435, 0.3219, 0.9744]], "relaxed_in": "r²SCAN+U+rVV10 (U = 1 eV on V)", "starting_structure": "a measured one from the Crystallography Open Database"}, "values": {"electronic_permittivity": 2.36, "refractive_index": 1.54, "principal_refractive_indices": [1.504, 1.533, 1.571], "birefringence": 0.067, "reflectance_below_the_gap": 0.045, "electronic_polarisability_Å3_per_formula_unit": 18.3, "electronic_permittivity_tensor": [[2.26, 0, 0], [0, 2.35, 0], [0, 0, 2.47]], "born_charges_e": [{"site": "V", "mean": 3.42, "tensor": [[3.56, 0.01, -0.11], [0.01, 2.95, -0.16], [0.01, -0.14, 3.76]]}, {"site": "C1", "mean": 0.24, "tensor": [[0.35, 0, 0.27], [0, -0.17, 0], [0.31, 0, 0.56]]}, {"site": "C2", "mean": 0.02, "tensor": [[-0.04, -0.18, -0.07], [0.03, 0.05, -0.04], [-0.08, 0.24, 0.03]]}, {"site": "O", "mean": -1.23, "tensor": [[-0.79, 0.04, -0.06], [0.08, -0.97, -0.32], [0.07, -0.46, -1.93]]}, {"site": "N1", "mean": -0.58, "tensor": [[-0.61, 0, 0], [0, -0.62, -0.15], [0, -0.08, -0.52]]}, {"site": "N2", "mean": -0.45, "tensor": [[-0.5, -0.12, -0.33], [-0.06, -0.08, -0.13], [-0.4, -0.2, -0.77]]}, {"site": "H1", "mean": 0.26, "tensor": [[0.24, 0, -0.09], [0, 0.28, 0], [-0.08, 0, 0.26]]}, {"site": "H2", "mean": 0.5, "tensor": [[0.53, 0.12, 0.24], [0.19, 0.42, 0.22], [0.25, 0.16, 0.55]]}, {"site": "H3", "mean": 0.27, "tensor": [[0.27, 0.1, 0.01], [0.11, 0.32, -0.1], [-0.04, -0.17, 0.23]]}, {"site": "H4", "mean": 0.47, "tensor": [[0.49, 0.21, 0.06], [0.26, 0.62, 0.02], [0.06, 0.03, 0.31]]}, {"site": "H5", "mean": 0.61, "tensor": [[0.64, 0.1, 0.33], [0.18, 0.28, 0.31], [0.41, 0.19, 0.92]]}, {"site": "F1", "mean": -1.19, "tensor": [[-2.47, 0, 0.01], [0, -0.51, -0.01], [-0.02, 0, -0.59]]}, {"site": "F2", "mean": -1.17, "tensor": [[-0.92, -0.03, -0.26], [-0.01, -1.53, 0.18], [-0.32, 0.05, -1.07]]}, {"site": "F3", "mean": -1.22, "tensor": [[-0.76, 0.13, -0.03], [0.13, -1.3, 0.33], [-0.03, 0.48, -1.59]]}]}, "ground_state": {"method": "r²SCAN+U+rVV10", "program": "dft", "energy_above_hull_meV_per_atom": 105, "magnetic_order": "antiferromagnetic"}, "run_times": {"this_property": ["HSE06 single point (100 atoms, 9 k-points, spin-polarised): 46 min on 16 vCPUs (Intel Xeon).", "HSE06 DFPT permittivity and Born charges with their ground state (100 atoms, 9 k-points, further k-points of its own for the field's response, spin-polarised): 28 min on 32 vCPUs (Intel Xeon).", "Together these used 27 vCPU-hours."]}}